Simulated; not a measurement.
{"formula": "CdZn4Te4S", "space_group": "Imm2", "property": "point defect", "of": {"defect": "In on Cd's site"}, "method": {"name": "r²SCAN+rVV10 supercell at one k-point, searched from several starting structures in PBEsol, corrected for its size, and set against HSE06's band edges", "program": "VASP 6.6.1, with our DFT code for the band edges and the permittivity, and pydefect 0.10.1 for the correction", "known_error": "Twenty donors' levels were 0.15 eV from measured ones on average, but the seven deeper than 0.1 eV were 0.4 off and the worst 1.4; formation energies were 0.5 eV off for Schottky and Frenkel pairs, nearly all in halides, and a like calculation of neutral oxygen vacancies was 0.8 eV off."}, "notes": ["Charges from +1 to −1 were calculated, in a supercell of 50 atoms whose images lie 10.5 Å apart. There, at one mean-value k-point, away from Γ, VASP relaxed eleven defect structures with PBEsol, and then, with r²SCAN+rVV10, the best at each charge that the defect held. A relaxation stops, often at its first step in the second functional, once it is predicted to gain under 4 meV more in the first or 8 meV in the second, and that gain is counted. One that runs out of steps may have up to 50 meV left. The size correction (after Kumagai and Oba) uses a static permittivity of 10.2 to 10.3 by axis.", "Only the nearest neighbours are listed, so longer bonds may be left out.", "The remaining notes are on the crystal's structure and ground state.", "The gap in r²SCAN+rVV10 is typically 20 to 30% too narrow, by our tests.", "With spin–orbit coupling a gap in r²SCAN+rVV10 is usually too narrow, so it needn't be nearer the real one than the gap without."], "caution": "Some of these results are doubtful; see the notes after them.", "values": {"host_band_gap_eV": 2.01, "stable_charges": null, "transition_levels": [{"charges": "+1/0", "above_valence_band_eV": null, "below_conduction_band_eV": null}, {"charges": "0/-1", "above_valence_band_eV": null, "below_conduction_band_eV": null}], "formation_energy_with_fermi_level_at_valence_band_top_eV": {"+1": -0.58, "0": null, "-1": 2.59}, "formation_energy_with_fermi_level_in_mid_gap_eV": null, "growth_for_these_energies": {"favours_the_defect": "most", "chemical_potentials_from_elements_at_0_K_eV": {"In": -0.01, "Cd": -0.16}, "in_equilibrium_with": ["the phases into which the crystal would decompose, in its place", "solid CdTe from the Materials Project", "solid InTe (structure by analogy)"]}, "unpaired_electrons": {"+1": 0, "0": 1, "-1": 0}}, "structure": {"cell": {"a": 4.276, "b": 21.19, "c": 6.039}, "sites": [["Cd", "2a", 0, 0, 0], ["Zn", "4d", 0, 0.2031, 0.0543], ["Zn", "4d", 0, 0.4078, 0.0528], ["Te", "4d", 0, 0.1009, 0.3018], ["Te", "4d", 0, 0.3045, 0.3023], ["S", "2b", 0, 0.5, 0.2638]], "relaxed_in": "r²SCAN+rVV10", "starting_structure": "a calculated one, made by putting other elements into a structure from the Materials Project or the Crystallography Open Database and relaxing it with the learned potential PET-OMat"}, "ground_state": {"method": "r²SCAN+rVV10", "program": "our DFT code", "energy_above_hull_meV_per_atom": 28, "magnetic_order": "none"}, "notes_on_the_results": {"notes": ["Aligned by the mean electrostatic potential, HSE06's valence-band top lies 0.26 eV below r²SCAN+rVV10's, and its conduction-band bottom 0.22 eV above r²SCAN+rVV10's, whose gap is 1.53 eV with the supercell's settings. These values leave out spin–orbit coupling, which narrows the ground state's gap by 0.20 eV. Unless it is said below, a deep level stays put while those edges move, so its depth changes by that edge's shift.", "The charges' crossing (+1/−1) lies 1.59 eV above the valence-band top.", "At a charge of +1, it has 2 S at 2.53 Å and 2 Te at 2.77 Å, where Cd had 2 S at 2.57 Å and 2 Te at 2.81 Å. At a charge of −1, it has 2 S at 2.84 Å and 2 Te at 3.11 to 3.18 Å, where Cd had 2 S at 2.57 Å and 2 Te at 2.81 Å, and lies 0.6 Å off the site. At a charge of 0 the defect has the localised electron. 36% of its orbital is on one In, with 25% in all on two S and 20% in all on two Te nearby. The In's 2 bonds to S, of 2.53 Å, lengthen by 0.17 Å, and its 2 bonds to Te, of 2.77 Å, lengthen by between 0.15 and 0.18 Å. The In moves 0.18 Å relative to those neighbours.", "These energies put the crystal 28 meV per atom above its competing phases of other formulas, which is within the functional's error, so it is taken as level with them, which narrows the chemical potentials' range or fixes them.", "The following capture's numbers are only for information, and aren't settled, since the energy of one of its two charges isn't. At a charge of 0 the defect can capture a hole from the valence-band top, which frees 1.45 eV. The atoms then move, by 4.4 amu^½ Å in mass-weighted distance, and give 0.52 eV to phonons, so the emission peaks at 0.93 eV. Of that relaxation, 0.06 eV is the correction for the cell's size, mostly for the ions' polarisation beyond it. The motion and its forces are only those within the cell. By the forces that set off that motion, the phonons' mean energy is 24 meV, and so the Huang–Rhys factor is 22. That makes the band 0.26 eV wide at half its height in the cold, and 0.40 eV at 300 K. The two states' parabolas cross 0.41 eV up, which is the classical barrier to capture without light. Any error in HSE06's gap passes into these energies.", "At a charge of 0 the electron is loosely trapped. In our tests such ones came out up to 1.1 eV deeper than in HSE06, so that charge's energy and levels aren't settled. That charge may be the lowest in mid-gap, so the energy there isn't settled.", "These numbers aren't settled, and are only for information. The charges that came out stable are +1, 0 and −1. With the Fermi level at the valence-band top, the formation energy came out at 0.87 eV at a charge of 0. A localised carrier's energy is from an orbital of the distorted cell without it, and moves with its band edge from r²SCAN to HSE06. Counted from the valence-band top, the runs put the level (+1/0) at 1.45 eV and the level (0/−1) at 1.72 eV. In mid-gap the formation energy came out at 0.43 eV.", "With the Fermi level less than 0.58 eV above the valence-band top its energy is below zero, so it would form until it had pushed the Fermi level back."]}, "run_times": {"this_property": ["Our DFT code, r²SCAN single point (10 atoms, 36 k-points): 5 s on 4 vCPUs (AMD EPYC 9R45).", "Our DFT code, r²SCAN single point (10 atoms, 200 k-points): 8 s on 16 vCPUs (Intel Xeon).", "Our DFT code, r²SCAN single point with band energies, 3 runs (10 atoms): from 15 s (36 k-points, bands at 4 k-points) to 32 s (36 k-points, bands at 60 k-points) on 4 vCPUs (Intel Xeon), summing to 68 s.", "Our DFT code, HSE06 single point with band energies (10 atoms, 48 k-points, bands at 1 k-point): 57 s on 16 vCPUs (AMD EPYC).", "Our DFT code, r²SCAN DFPT Γ-point phonons, permittivity and Born charges with their ground state (10 atoms, 64 k-points, 432-point k-mesh for the density and further k-points of its own for the field's response): 7 s on one H100 GPU.", "pydefect, finite-size charge corrections, 16 runs: 2 to 3 s each on 4 vCPUs (AMD EPYC), summing to 44 s.", "Its runs, timed or not, include those on the perfect crystal, and any on an element, but not those behind its hull of competing phases."]}}